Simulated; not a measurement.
{"material": "amorphous SiO₂/largely crystalline HfO₂ with an oxide layer of 50% In and 50% Th", "family": "dipole layers between amorphous silica and largely crystalline hafnia", "design": {"dopant": "Th", "codopant": "In", "share": 50}, "added_cations_1e14_per_cm2": {"In": 3.63, "Th": 3.63}, "method": "Learned potentials made this structure. NEP89 quenched the two films, and PET-MAD relaxed them, and then, with every mass set to 25 u, melted the middle of the stack at 5000 K, held it at 3200 K for 4.5 ps, cooled it to 1400 K in 9 ps and then to 100 K, and relaxed it. r²SCAN at 500 eV (PAW, Γ point, dipole correction) then relaxed it for up to 12 steps, towards 0.12 eV/Å. Atoms tagged 0 stayed where the potentials put them, and those tagged 2 moved as one body. The undoped stacks' and crystalline oxides' values were calculated beforehand in the DFT code, with the same PAW files. A threshold shift is the vacuum step of a blank, which is the same stack with a layer of HfO₂, less this stack's.", "check_against_measurements": "This method missed its check: for six elements, differences between mean shifts were 0.32 V off, where 0.25 was allowed and predicting no change gives 0.44. That supports a large change's direction, and not its size. The other quantities are unchecked. No measured shift was compared for In. No measured shift was compared for Th.", "limits": "There is no silicon channel, gate metal or fixed charge, and the layer was put at the interface by hand. The potentials have no explicit long-range electrostatics. PET-MAD's energies favour large dipoles more than r²SCAN's do, so it probably exaggerates differences between layers. The slab's free faces can set its gap. The melt's height is fixed by an assumed volume for each oxide, which the added thickness mostly repeats.", "note": "This is one small glass. Its step scatters from glass to glass by 0.6 to 1.2 V, depending on the layer, so only the mean of many is a prediction. A state's shares are as the DFT code divides it among the atoms, and another division would give other shares.", "zero_of_the_shifts": "The blank only adds HfO₂ to HfO₂, which should shift nothing, yet its vacuum step lies 0.26 ± 0.05 V from that of the stack with no layer, for an unknown cause. So the zero of these shifts is unsure by about that much, and those from the blank were mostly more negative than the measured ones. This layer's mean shift is negative from the blank and positive from the stack with no layer, so the calculation doesn't show which way it moves a threshold.", "threshold_shift_of_all_cells_V": {"mean": -0.2, "standard_error": 0.065, "cells": 126, "mean_from_the_stack_with_no_layer": 0.063}, "left_out_of_the_mean_because": "the gap was under 0.2 eV", "r2SCAN": {"vacuum_step_hafnia_less_silica_eV": 0.488, "slab_gap_eV": 0.075, "highest_filled_state_shares": {"O": 0.96, "Si": 0.0, "Hf": 0.04, "Th": 0.0, "In": 0.0}, "lowest_empty_state_shares": {"O": 0.95, "Si": 0.0, "Hf": 0.03, "Th": 0.02, "In": 0.0}, "threshold_shift_V": -2.032, "largest_force_left_eV_per_angstrom": 0.064, "dopants": {"In": {"effective_coordination_number": 4.23, "oxygen_bond_angstrom": 2.225, "share_of_its_oxygens_on_Si": 0.65, "share_of_its_oxygens_on_Hf": 0.41}, "Th": {"effective_coordination_number": 5.95, "oxygen_bond_angstrom": 2.347, "share_of_its_oxygens_on_Si": 0.35, "share_of_its_oxygens_on_Hf": 0.7}}, "Si_O_Si_bridges": 40, "oxygens_on_one_Si": 16, "O_O_bonds": 0}, "structure_from_the_learned_potentials": {"cell_angstrom": [10.5, 10.5, 29.0], "elements": "O Si Si Si O O O Si O O O O O O O Si O O Si Si O O Si O O Si O O Si O Si O Si O Si O O O Si O O O O O Si Si O O O Si O O O O Si O O Si O O O O O Si O Si O Si Si Si O O O O O Hf O Hf O O Hf Hf Hf Hf Hf O O O Hf O O O O Hf O Hf O O O O O O O O O O O O O Hf O Hf Hf O Hf Hf O O O O Hf Hf O O O Hf O O Hf O Hf Hf Hf O O O Hf O O O O Hf O O O Th Th O O O O O In O In O In Th O O O O O O In Th", "tags": "1110101001101010110001001000111010000111111011110110101010000101001110101111211111112121212222212212122212221221222111112111222111222211221221211111111111111111111111", "positions_angstrom": [[10.09, 9.474, 11.549], [6.753, 9.589, 10.262], [1.876, 7.294, 14.693], [6.634, 8.382, 7.273], [3.707, 0.352, 18.349], [3.826, 2.789, 8.588], [3.004, 6.096, 14.564], [9.465, 2.589, 8.041], [0.504, 2.255, 7.577], [6.922, 5.539, 11.198], [1.383, 0.795, 12.316], [0.215, 10.23, 7.534], [5.274, 9.396, 10.962], [9.564, 5.928, 5.853], [7.195, 0.619, 10.141], [0.152, 10.073, 5.899], [8.817, 4.386, 12.762], [8.443, 7.07, 16.342], [8.408, 1.641, 5.604], [4.251, 2.934, 7.048], [5.741, 6.997, 7.275], [2.681, 2.4, 13.843], [5.97, 5.375, 7.196], [7.142, 5.053, 6.132], [0.724, 6.965, 15.748], [5.689, 0.572, 5.866], [8.088, 7.968, 6.73], [10.138, 7.206, 8.164], [9.56, 2.936, 12.808], [4.045, 10.316, 13.14], [6.114, 4.543, 10.213], [8.391, 1.663, 7.239], [3.234, 3.662, 9.854], [6.766, 9.087, 8.715], [2.854, 0.858, 5.912], [1.548, 0.157, 5.24], [4.211, 0.313, 5.196], [1.928, 4.329, 9.167], [2.158, 7.656, 11.824], [1.275, 7.477, 13.14], [4.485, 4.627, 10.356], [9.086, 6.909, 12.122], [1.874, 6.604, 10.671], [4.683, 4.481, 6.749], [8.903, 8.551, 12.263], [4.72, 9.006, 12.536], [7.138, 6.149, 13.785], [9.126, 2.412, 9.579], [3.076, 2.492, 5.987], [5.126, 0.638, 17.532], [2.042, 9.115, 11.023], [6.43, 4.784, 8.632], [1.064, 0.634, 9.748], [9.149, 4.119, 7.644], [7.971, 5.748, 12.488], [2.651, 0.53, 7.522], [5.039, 2.029, 16.65], [9.586, 7.378, 6.63], [9.504, 0.503, 5.205], [8.792, 3.213, 5.205], [6.974, 1.133, 5.015], [2.853, 2.737, 11.125], [6.045, 9.573, 6.36], [1.922, 2.352, 12.429], [5.433, 1.809, 6.903], [8.686, 4.574, 6.15], [9.714, 2.063, 14.112], [7.867, 2.009, 10.542], [0.923, 10.292, 11.164], [1.196, 0.878, 8.156], [0.608, 3.954, 15.55], [10.424, 8.464, 5.733], [8.508, 5.268, 20.059], [2.714, 2.922, 18.003], [8.524, 8.974, 13.748], [8.488, 6.723, 18.587], [10.212, 1.41, 22.17], [5.245, 6.58, 18.104], [10.129, 2.773, 18.156], [7.022, 5.351, 17.916], [8.439, 1.387, 18.628], [10.215, 4.128, 19.73], [1.326, 6.904, 18.259], [10.332, 9.414, 19.839], [6.712, 5.189, 23.558], [1.387, 7.978, 20.328], [4.964, 9.141, 23.923], [5.035, 2.947, 20.35], [4.964, 7.773, 22.452], [5.182, 10.055, 16.268], [3.208, 3.938, 21.972], [6.712, 6.656, 22.164], [10.216, 3.938, 21.975], [10.212, 5.187, 23.561], [3.21, 1.409, 22.167], [6.401, 3.772, 16.582], [4.959, 3.892, 23.923], [1.465, 9.137, 23.924], [1.66, 0.005, 20.09], [10.211, 6.657, 22.168], [5.412, 5.6, 19.947], [1.464, 3.891, 23.935], [1.461, 1.08, 23.985], [8.462, 1.084, 23.984], [1.343, 2.723, 20.246], [8.458, 6.335, 23.982], [6.719, 3.936, 21.975], [4.963, 1.082, 23.977], [6.82, 8.033, 18.236], [4.963, 2.523, 22.451], [6.72, 9.186, 21.969], [1.552, 1.392, 18.592], [1.461, 7.772, 22.449], [1.461, 6.334, 23.982], [8.463, 7.774, 22.45], [9.951, 2.26, 16.038], [4.979, 8.554, 20.249], [5.482, 7.143, 16.132], [8.465, 10.45, 20.075], [10.292, 0.36, 18.461], [10.212, 10.434, 23.555], [3.052, 9.063, 19.606], [10.063, 5.511, 18.035], [2.244, 5.433, 17.304], [3.214, 6.658, 22.168], [6.714, 10.438, 23.554], [10.214, 9.187, 21.968], [10.027, 8.05, 18.404], [6.759, 4.09, 19.859], [6.992, 2.83, 18.288], [1.461, 2.525, 22.459], [8.464, 2.527, 22.456], [3.211, 10.434, 23.554], [8.467, 3.892, 23.933], [5.692, 8.337, 13.618], [3.422, 6.948, 18.925], [3.211, 5.186, 23.559], [6.716, 1.408, 22.164], [8.352, 3.806, 15.933], [4.964, 6.334, 23.985], [8.466, 9.141, 23.925], [6.824, 9.256, 19.872], [3.211, 9.186, 21.967], [8.374, 7.935, 20.341], [3.756, 7.703, 12.148], [7.154, 8.6, 15.563], [3.142, 0.269, 15.159], [0.56, 3.239, 12.214], [2.539, 8.744, 14.984], [8.599, 1.934, 11.943], [6.646, 3.054, 10.512], [8.472, 1.016, 16.637], [9.728, 5.461, 15.918], [4.696, 4.679, 17.529], [0.788, 5.929, 9.15], [2.048, 8.785, 17.918], [3.611, 8.53, 9.231], [2.885, 3.936, 15.942], [1.284, 5.405, 19.863], [7.711, 8.743, 11.175], [8.523, 2.716, 20.338], [1.407, 1.304, 16.325], [6.386, 0.314, 18.543], [5.163, 4.24, 14.983], [5.102, 6.213, 14.305], [3.312, 4.395, 19.604]]}, "structure_after_r2SCAN": {"cell_angstrom": [10.5, 10.5, 29.0], "elements": "O Si Si Si O O O Si O O O O O O O Si O O Si Si O O Si O O Si O O Si O Si O Si O Si O O O Si O O O O O Si Si O O O Si O O O O Si O O Si O O O O O Si O Si O Si Si Si O O O O O Hf O Hf O O Hf Hf Hf Hf Hf O O O Hf O O O O Hf O Hf O O O O O O O O O O O O O Hf O Hf Hf O Hf Hf O O O O Hf Hf O O O Hf O O Hf O Hf Hf Hf O O O Hf O O O O Hf O O O Th Th O O O O O In O In O In Th O O O O O O In Th", "tags": "1110101001101010110001001000111010000111111011110110101010000101001110101111211111112121212222212212122212221221222111112111222111222211221221211111111111111111111111", "positions_angstrom": [[10.193, 9.554, 11.389], [6.778, 9.714, 10.207], [2.001, 7.647, 14.626], [6.634, 8.382, 7.273], [3.836, 0.943, 18.215], [3.826, 2.789, 8.588], [3.141, 6.473, 14.554], [9.465, 2.589, 8.041], [0.504, 2.255, 7.577], [6.934, 5.728, 11.074], [1.367, 0.965, 12.321], [0.215, 10.23, 7.534], [5.277, 9.608, 10.862], [9.564, 5.928, 5.853], [7.223, 0.737, 10.05], [0.152, 10.073, 5.899], [8.814, 4.545, 12.548], [8.575, 7.66, 16.203], [8.408, 1.641, 5.604], [4.251, 2.934, 7.048], [5.741, 6.997, 7.275], [2.671, 2.684, 13.767], [5.97, 5.375, 7.196], [7.142, 5.053, 6.132], [0.879, 7.461, 15.75], [5.689, 0.572, 5.866], [8.088, 7.968, 6.73], [10.138, 7.206, 8.164], [9.596, 3.13, 12.679], [4.081, 10.682, 13.021], [6.13, 4.622, 10.214], [8.391, 1.663, 7.239], [3.266, 3.74, 9.814], [6.766, 9.087, 8.715], [2.854, 0.858, 5.912], [1.548, 0.157, 5.24], [4.211, 0.313, 5.196], [2.0, 4.482, 9.132], [2.323, 7.858, 11.82], [1.356, 7.659, 13.081], [4.506, 4.697, 10.334], [9.192, 7.047, 11.912], [2.114, 6.824, 10.623], [4.683, 4.481, 6.749], [9.008, 8.684, 12.136], [4.794, 9.375, 12.472], [7.247, 6.458, 13.602], [9.148, 2.471, 9.586], [3.076, 2.492, 5.987], [5.233, 1.262, 17.388], [2.21, 9.322, 11.049], [6.43, 4.784, 8.632], [1.119, 0.731, 9.74], [9.149, 4.119, 7.644], [8.02, 5.942, 12.32], [2.651, 0.53, 7.522], [5.177, 2.66, 16.533], [9.586, 7.378, 6.63], [9.504, 0.503, 5.205], [8.792, 3.213, 5.205], [6.974, 1.133, 5.015], [2.881, 2.804, 11.067], [6.045, 9.573, 6.36], [1.918, 2.527, 12.354], [5.433, 1.809, 6.903], [8.686, 4.574, 6.15], [9.866, 2.418, 14.057], [7.89, 2.097, 10.556], [1.014, 10.427, 11.159], [1.196, 0.878, 8.156], [0.742, 4.528, 15.412], [10.424, 8.464, 5.733], [8.622, 5.973, 19.886], [2.915, 3.508, 17.889], [8.757, 9.167, 13.624], [8.633, 7.396, 18.395], [10.346, 2.094, 21.998], [5.413, 7.255, 17.872], [10.26, 3.413, 18.02], [7.132, 6.001, 17.731], [8.531, 2.047, 18.508], [10.313, 4.784, 19.604], [1.42, 7.493, 18.088], [10.403, 10.061, 19.696], [6.846, 5.873, 23.386], [1.527, 8.645, 20.106], [5.097, 9.825, 23.751], [5.16, 3.641, 20.15], [5.097, 8.457, 22.28], [5.269, 10.666, 16.132], [3.342, 4.623, 21.8], [6.846, 7.341, 21.992], [10.349, 4.622, 21.803], [10.345, 5.872, 23.389], [3.344, 2.093, 21.995], [6.539, 4.372, 16.419], [5.093, 4.576, 23.751], [1.598, 9.822, 23.752], [1.769, 0.634, 19.886], [10.345, 7.341, 21.996], [5.484, 6.295, 19.72], [1.598, 4.575, 23.763], [1.595, 1.764, 23.813], [8.596, 1.768, 23.812], [1.459, 3.406, 20.083], [8.592, 7.02, 23.81], [6.853, 4.62, 21.803], [5.097, 1.766, 23.805], [6.96, 8.699, 18.042], [5.096, 3.207, 22.279], [6.853, 9.87, 21.797], [1.628, 2.075, 18.472], [1.595, 8.456, 22.278], [1.595, 7.018, 23.81], [8.596, 8.459, 22.278], [10.101, 2.818, 15.945], [5.106, 9.187, 20.067], [5.652, 7.732, 15.909], [8.559, 11.137, 19.947], [10.379, 0.993, 18.314], [10.346, 11.119, 23.383], [3.214, 9.737, 19.487], [10.185, 6.126, 17.878], [2.41, 5.948, 17.243], [3.348, 7.342, 21.996], [6.848, 11.122, 23.382], [10.348, 9.871, 21.796], [10.206, 8.702, 18.209], [6.901, 4.787, 19.709], [7.1, 3.503, 18.158], [1.595, 3.209, 22.287], [8.598, 3.211, 22.285], [3.345, 11.118, 23.382], [8.601, 4.576, 23.762], [5.906, 8.841, 13.489], [3.548, 7.699, 18.655], [3.345, 5.871, 23.387], [6.85, 2.093, 21.992], [8.48, 4.372, 15.766], [5.098, 7.018, 23.813], [8.599, 9.825, 23.753], [6.953, 9.918, 19.718], [3.345, 9.87, 21.795], [8.54, 8.635, 20.129], [3.902, 7.952, 12.262], [7.316, 9.207, 15.393], [3.181, 0.626, 15.08], [0.576, 3.414, 12.022], [2.671, 9.096, 14.78], [8.64, 2.008, 11.957], [6.692, 3.165, 10.594], [8.553, 1.657, 16.518], [9.81, 6.016, 15.761], [4.793, 5.373, 17.31], [0.836, 6.073, 9.274], [2.314, 9.34, 17.649], [3.644, 8.737, 9.132], [3.06, 4.358, 15.786], [1.413, 6.076, 19.715], [7.736, 8.914, 11.158], [8.651, 3.418, 20.158], [1.528, 1.894, 16.262], [6.494, 0.964, 18.399], [5.282, 4.73, 14.82], [5.241, 6.708, 14.132], [3.444, 5.044, 19.469]]}, "run_times": ["melt and quench of 2 cells with the learned potential PET-MAD, 64 runs (166 atoms): 2,127 to 7,478 s each on 4 vCPUs (AMD EPYC, Intel Xeon).", "r²SCAN relaxation, 128 runs (166 atoms): 109 to 1,569 s each on 16 vCPUs (AMD EPYC, Intel Xeon).", "HSE06 single point, 4 runs (166 atoms): 486 to 1,029 s each on 16 vCPUs (AMD EPYC, Intel Xeon)."]}